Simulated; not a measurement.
{"formula": "Rb2BaPuF8", "space_group": "I-4m2", "property": "effective masses", "method": {"name": "r²SCAN without spin–orbit coupling or phonons, as the bare bands' conductivity masses, averaged over each edge's carriers at 300 K", "program": "The DFT code and BoltzTraP2 26.3.1"}, "notes": ["A carrier's mass is the harmonic mean over directions.", "The distance to the next band is the least at one k-point, among the states within 0.1 eV of the edge.", "The masses are averaged over magnetic domains.", "A density-of-states mass is that of one band with both spins which would hold as many carriers.", "The moments are held in their order, which a real crystal may have lost at 300 K. Another order, even of nearly the same energy, can halve or double a heavy mass.", "Values are capped at 50 mₑ. A heavier mass is only rough, and the interpolation's noise can make it far too light.", "In reality an actinide's 5f bands are much changed by spin–orbit coupling and by correlation, which are left out, so the figures for any edge that is made of them are only a rough guide.", "Coordinates of k are in the reciprocal axes of the conventional cell.", "The remaining notes are on the crystal's structure and ground state.", "A partly filled 5f shell has several states in r²SCAN, and a calculation can end in one that is up to 0.1 eV per atom above the lowest, with another gap and another ranking of the magnetic orders.", "r²SCAN puts the filled 5f levels of plutonium too high and the empty ones too low, so the real gap may be much wider than r²SCAN's, as it was by 1.5 to 2 eV in our tests of three dioxides.", "r²SCAN can choose the wrong magnetic order, or give one to a crystal that really has none."], "caution": "Some of these results are doubtful; see the notes after them.", "values": {"electron_mass_mₑ": "over 50", "electron_masses_by_direction_mₑ": {"in the ab plane": "over 50", "along c": "over 50"}, "electron_density_of_states_mass_mₑ": 29, "effective_density_of_conduction_states_at_300_K_per_cm3": 4e+21, "conduction_bottom_at": "zone-boundary point k = (0.5, 0, 0.5)", "distance_to_the_next_conduction_band_of_its_spin_eV": 0.01, "distance_to_the_conduction_bottom_of_the_other_spin_eV": 0.99, "hole_mass_mₑ": 37, "hole_masses_by_direction_mₑ": {"in the ab plane": "over 50", "along c": 20}, "hole_density_of_states_mass_mₑ": 13, "effective_density_of_valence_states_at_300_K_per_cm3": 1.2e+21, "valence_top_at": "Γ", "distance_to_the_next_valence_band_of_its_spin_eV": 0.14, "distance_to_the_valence_top_of_the_other_spin_eV": 1.8}, "structure": {"cell": {"a": 6.17, "c": 11.765}, "sites": [["Rb", "2a", 0, 0, 0], ["Rb", "2c", 0, 0.5, 0.25], ["Ba", "2b", 0, 0, 0.5], ["Pu", "2d", 0, 0.5, 0.75], ["F", "16j", 0.2061, 0.2816, 0.6367]], "relaxed_in": "r²SCAN", "starting_structure": "a calculated one from the Alexandria database"}, "ground_state": {"method": "r²SCAN", "program": "dft", "energy_above_hull_meV_per_atom": 1, "magnetic_order": "ferromagnetic", "kind_of_order_is_decided_in_this_method": false}, "notes_on_the_results": {"notes": ["Electrons, whose edge lies at the zone-boundary point k = (0.5, 0, 0.5): 160 mₑ in the ab plane and 1000 along c, with a harmonic mean of 230. Their density-of-states mass, that of one band with both spins which would hold as many carriers as all their valleys do, is 29.2 mₑ. At the edge's own wavevector, the next band of its spin lies 0.04 eV higher. Among the states within 0.1 eV of the edge, that vertical distance falls to about 0.01 eV. The other spin's edge lies about 0.99 eV higher.", "Holes, whose edge lies at Γ: 69 mₑ in the ab plane and 19.5 along c, with a harmonic mean of 37.4. Their density-of-states mass, that of one band with both spins which would hold as many carriers as all their valleys do, is 13.3 mₑ. At the edge's own wavevector, the next band of its spin lies 0.22 eV lower. Among the states within 0.1 eV of the edge, that vertical distance falls to about 0.14 eV. The other spin's edge lies about 1.80 eV lower.", "The gap of these bands, 1.81 eV, is well under HSE06's, 3.93, so their edges may be other states than the real ones, or have other shapes.", "The remaining notes are on the crystal's structure and ground state.", "The ground state's moments on plutonium are the spins alone, without the orbital moments that spin–orbit coupling brings. The real moments on plutonium, and their order, may be quite different, or they may vanish.", "The magnetic order is undecided, since the lowest states are too close to rank with confidence.", "A distortion to a lower symmetry strains the crystal by up to 0.4% and shifts atoms by up to 0.02 Å, which is averaged out in the structure that is given."], "on_the_method": {"known_error": "We have no test on magnets or on bands as narrow as its electrons' and holes', whose masses depend strongly on the functional, and whose real carriers often hop as small polarons."}}, "run_times": {"this_property": ["r²SCAN single point with band energies, 5 runs (12 atoms, 6×6×6 k-mesh, spin-polarised): from 39 s (bands at 1 k-point) to 1.9 min (bands at 320 k-points) on 16 vCPUs (Intel Xeon), summing to 7.0 min.", "BoltzTraP2, band interpolation and Boltzmann transport (12 atoms, 5 bands, 73 irreducible k-points): 5 s on 4 vCPUs (AMD EPYC).", "Together these used 1.9 vCPU-hours."]}}